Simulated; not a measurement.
{"formula": "SrIrSi2", "space_group": "Cmcm", "property": "optical response and colour of a metal", "method": {"name": "r²SCAN", "program": "dft", "known_error": "In our tests on 21 metals, its reflectance near 633 nm missed the measured one by 4 percentage points in the median, but by 19 to 28 in copper, TiN and AuAl₂, and in an earlier test by 38 in VN."}, "notes": ["The spectrum is that of independent particles, without local fields or spin–orbit coupling. The free electrons' damping isn't calculated, but taken as 0.1 eV. The transitions between bands are smeared by 0.1 eV, and their lifetimes, which would smooth peaks and dips, are left out.", "A reflectance is a flat surface's at normal incidence, and the colour is that of its mirror reflection in daylight. They and ε are means over polarisations. The film is free-standing and has that mean ε, and the sunlight is AM1.5G. The sphere is far smaller than the wavelength, and a value for a range is a mean over photon energy.", "The lowest plasmon is taken as the first energy at which ε₁ rises through zero with an ε₂ under 2, or under 5 if that zero is sharp. The strongest peak of energy loss can lie far higher. Over 8 eV ε₁ often grazes zero, so the plasmon can be many eV wide, and another zero could have counted. Its energy hasn't been tested against measurement."], "structure": {"cell": {"a": 4.487, "b": 17.264, "c": 4.058}, "sites": [["Sr", "4c", 0, 0.1048, 0.25], ["Ir", "4c", 0, 0.32, 0.25], ["Si", "4c", 0, 0.4592, 0.25], ["Si", "4c", 0, 0.7528, 0.25]], "relaxed_in": "r²SCAN", "starting_structure": "a calculated one from the Alexandria database"}, "values": {"unscreened_plasma_energy_of_free_electrons_eV": 4.85, "least_unscreened_plasma_energy_over_polarisations_eV": 3.04, "polarisation_of_plasmon_and_onset": "along c", "lowest_plasmon_eV": 15.77, "interband_onset_eV": null, "reflectance_percent": {"450 nm": 41, "550 nm": 43, "633 nm": 46, "650 nm": 48}, "permittivity_at_633_nm": {"ε1": -1.5, "ε2": 10}, "interband_ε2": {"0.5 eV": 45, "0.75 eV": 30, "1 eV": 21, "1.25 eV": 19, "1.5 eV": 14, "2 eV": 9.7, "3 eV": 8.7, "5 eV": 6.0}, "plasmonic_quality_−ε1/ε2_at_633_nm": 0.15, "colour_CIELAB": {"L*": 72, "a*": 0, "b*": 2, "C*": 2}, "sunlight_absorbed_by_an_opaque_piece_percent": 43, "daylight_through_a_10_nm_film_percent": 38, "width_of_hyperbolic_range_eV": 0.0, "absorption_of_a_small_sphere_in_water_um2_per_um3": {"400 to 700 nm": 23, "700 to 1350 nm": 8.1}, "mean_interband_ε2_from_800_to_2500_nm": 24}, "ground_state": {"method": "r²SCAN", "program": "dft", "energy_above_hull_meV_per_atom": 29, "magnetic_order": "none"}, "notes_on_the_results": {"notes": ["The free electrons' plasma energy is 4.85 eV (4.6 along a, 3.0 along b and 6.3 along c). The plasmon is given for light polarised along c, where the crystal conducts best. That polarisation's ε₁ first rises through zero at 2.09 eV, but with an ε₂ of 8.6 that is too damped to count as a plasmon. The lowest zero that is sharp, or has little loss, is the plasmon at 15.77 eV.", "Up to 8 eV, the mean ε₂ of the transitions between bands has a local peak of 8.9 at 4.1 eV. For light polarised along c, the ε₂ of the transitions between bands is already over 1 at 0.3 eV, the lowest energy that is looked at, so no onset is given. A clear window, in which it stays under 1 just above the plasmon, is looked for only where the plasmon lies under 5 eV.", "The absorption of a small sphere of it in water has no strong, clear peak between 0.5 and 5 eV, but rises to 63 μm² per μm³ by 5 eV. The sphere's plasmon needs ε₁ near −3.5 and a small ε₂.", "From 3.96 eV to 5.25 eV, ε₁ is negative for one polarisation and positive for another, and that is the widest of several such stretches. But to count as hyperbolic it has to be larger in size than ε₂ in both, and no such range is 0.05 eV wide. Within that stretch it comes nearest at 4.56 eV, where ε is 3.5 + 6.7i along a, −3.0 + 7.8i along b and −1.8 + 6.1i along c.", "The remaining notes are on the crystal's structure and ground state.", "Another structure of this formula, one built by analogy with a form of BaIrSi₂, in space group C222_1, lies 26 meV per atom below the crystal."]}, "run_times": {"this_property": ["r²SCAN single point with independent-particle optics (8 atoms, 384 k-points, 66 empty bands, k·p interpolation between the k-points): 27 min on 4 vCPUs (AMD EPYC)."]}}